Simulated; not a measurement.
{"formula": "CaCuRhO4", "space_group": "Imma", "property": "band gap", "method": {"name": "HSE06, without phonons or spin–orbit coupling", "program": "dft", "known_error": "In our tests on nine magnetic oxides of copper, HSE06's gap was always wider than the measured one, by 1.4 eV on average."}, "notes": ["The least direct gap is taken within one spin.", "HSE06's band edges were sought on its k-mesh, at points where the ground state's bands lie at or near their edges, and where its own levels pointed to a narrower gap. So a place that symmetry doesn't fix is usually taken from those bands, and is only rough.", "An atomic sphere holds only a third to three quarters of a 4d or 5d ion's spin.", "Coordinates of k are in the reciprocal axes of the conventional cell.", "The remaining notes are on the crystal's structure and ground state.", "r²SCAN binds monovalent Cu in oxides too weakly against divalent Cu and the metal, by about 0.1 eV for each Cu atom in our test against measurement. So it makes Cu₂O unstable against CuO and Cu, though the real one is stable.", "Without a U, r²SCAN can turn an insulating oxide or halide with moments into a metal.", "r²SCAN can give a metal moments that are too large, or that the real one lacks, and can choose the wrong order."], "caution": "Some of these results are doubtful; see the notes after them.", "structure": {"cell": {"a": 6.063, "b": 6.454, "c": 8.726}, "sites": [["Ca", "4e", 0, 0.25, 0.6777], ["Cu", "4c", 0.25, 0.25, 0.25], ["Rh", "4a", 0, 0, 0], ["O", "8h", 0, 0.0664, 0.2223], ["O", "8i", 0.1989, 0.25, 0.9598]], "relaxed_in": "r²SCAN", "starting_structure": "a calculated one from the Alexandria database"}, "values": {"band_gap_eV": 0.59, "gap_type": "indirect", "valence_top_at": "Γ", "conduction_bottom_at": "near k = (0, 0.58, 0)", "least_direct_gap_eV": 0.78, "least_direct_gap_at": "near k = (0, 0.44, 0)", "sizes_of_the_largest_moments_within_atomic_spheres_μB": {"Cu": 0.71, "Rh": 0.56}}, "ground_state": {"method": "r²SCAN", "program": "dft", "energy_above_hull_meV_per_atom": 106, "band_gap_eV": 0.0, "magnetic_order": "ferrimagnetic"}, "notes_on_the_results": {"notes": ["Both edges belong to the spin of the positive moments.", "HSE06 can hold up moments and open a false gap in a compound of a 4d or 5d metal that is really a metal, as many ruthenates and molybdates are.", "The structure was relaxed as a metal's, since r²SCAN leaves it no gap.", "The remaining notes are on the crystal's structure and ground state.", "The ground state leaves out spin–orbit coupling, which is strong on Rh, and can change or remove the moments, and with them the order and any gap."]}, "run_times": {"this_property": ["HSE06 single point with band energies, 4 runs (14 atoms, 108 k-points, spin-polarised): from 68 s (bands at 9 k-points) to 93 s (bands at 10 k-points) on 16 vCPUs (AMD EPYC), summing to 5.2 min.", "PBEsol+U single point, 6 runs (14 atoms, 16 k-points, spin-polarised): 7 to 9 s each on 4 vCPUs (AMD EPYC), summing to 50 s.", "PBEsol+U search for the lowest filling of the orbitals (14 atoms, 16 k-points, spin-polarised, light settings): 42 s on 4 vCPUs (AMD EPYC).", "Together these used 90 vCPU-minutes."]}}